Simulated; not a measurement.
{"formula": "BaSrMnTe3", "space_group": "Cmcm", "property": "magnetic ground state among collinear orders", "method": {"name": "r²SCAN+rVV10", "program": "dft", "known_error": "On insulators without a U in our tests, it told rightly whether a magnet has a net moment or is an antiferromagnet in 124 of 135, missed measured ordered moments by 0.4 μB on average, and gave an order to 9 of 22 that really have none. Its competing phases and elements may have used any of our builds. Put on one zero, their energies agreed within 0.13 meV per atom in nine of ten, but about one magnetic run in fifty ended in another state."}, "notes": ["The moments are spins alone, and a site's is that within a sphere whose radius is about 0.4 of its atom's shortest bond.", "The values with spin–orbit coupling rest on a further run, with no atom moved and the spins started along c. All the others leave it out.", "Without a U, the gap in r²SCAN+rVV10 of a compound with moments on an open d shell can be several times too narrow.", "With spin–orbit coupling a gap in r²SCAN+rVV10 is usually too narrow, so it needn't be nearer the real one than the gap without."], "caution": "Some of these results are doubtful; see the notes after them.", "values": {"magnetic_order": "antiferromagnetic", "kind_of_order_is_decided_in_this_method": true, "net_moment_μB_per_formula_unit": 0.0, "site_moments_μB": {"Mn": [4.31, -4.31]}, "with_spin_orbit": {"sizes_of_spin_moments_μB": {"Mn": 4.3}}, "without_it_on_the_same_k_points": {"sizes_of_spin_moments_μB": {"Mn": 4.31}}, "list_of_orders": [{"order": "the ground state's order (spins opposed in all of the Mn–Mn pairs at 4.63 Å, none at 6.23 Å and half at 7.87 Å)", "energy_meV_per_magnetic_atom": -38}, {"order": "spins opposed in all of the Mn–Mn pairs at 4.63 Å, half at 6.23 Å and half at 7.87 Å", "energy_meV_per_magnetic_atom": -34}, {"order": "spins opposed in all of the Mn–Mn pairs at 4.63 Å, all at 6.23 Å and half at 7.87 Å", "energy_meV_per_magnetic_atom": -31}, {"order": "spins opposed in none of the Mn–Mn pairs at 4.63 Å, all at 6.23 Å and all at 7.87 Å", "energy_meV_per_magnetic_atom": -14.2}, {"order": "parallel spins", "energy_meV_per_magnetic_atom": 0}]}, "structure": {"cell": {"a": 4.623, "b": 15.006, "c": 12.303}, "sites": [["Ba", "4c", 0, 0.2497, 0.25], ["Sr", "4a", 0, 0, 0], ["Mn", "4c", 0, 0.5342, 0.25], ["Te", "4c", 0, 0.9283, 0.25], ["Te", "8f", 0, 0.3557, 0.5755]], "relaxed_in": "r²SCAN+rVV10", "starting_structure": "a calculated one from the Open Quantum Materials Database"}, "ground_state": {"method": "r²SCAN+rVV10", "program": "dft", "energy_above_hull_meV_per_atom": 28}, "notes_on_the_results": {"notes": ["By their coarse meshes of k-points, the list's energies can be several meV off.", "In a separate calculation of its elastic constants at 0 K, a strain lowered the structure's energy, so it came out mechanically unstable. These values are for it undistorted.", "Spins are opposed in all of the Mn–Mn pairs at 4.62 Å and in none at 6.24 Å. The spins form alternating (110) layers, 4.4 Å apart.", "This is the lowest state found from nine collinear starts. The list's distances and energies, per Mn, are from rougher runs with fewer k-points, on the structure relaxed from parallel spins. With the two compared states relaxed and with the full k-points, this state lies 39 meV per Mn below parallel spins. The list leaves out further states, from −13.7 up.", "The ground state's band edges weren't searched for again with spin–orbit coupling, so its gap with that may be too wide."]}}